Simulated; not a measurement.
{"formula": "TiV4Mo", "space_group": "P2_1/m", "property": "electric field gradients and quadrupole couplings", "method": {"name": "r²SCAN", "program": "dft", "known_error": "In our tests on 74 crystals, none a known magnet or with a U, 83 quadrupole couplings lay typically 10% from the measured ones, but small ones can be far off, and in four salts with nearly degenerate d orbitals Fe's Mössbauer splittings were mostly 1.6 to 3 times too large."}, "notes": ["The gradients are for atoms at rest. Vzz is the tensor's principal value of largest size. A coupling is the size of eQVzz/h, for the isotope's tabulated quadrupole moment Q (Stone, IAEA, INDC(NDS)-0833, 2021). A site's number counts its element's sites in the structure's order.", "The gradients are those of the magnetic state, whose order, uneven filling of the orbitals or slight distortion can give a site a gradient or an asymmetry that the structure's symmetry forbids. Where it makes a site's atoms differ, the largest is given. An NQR line leaves out the hyperfine field of that order, which would split it.", "The remaining notes are on the crystal's structure and ground state.", "r²SCAN can give a metal moments that are too large, or that the real one lacks, and can choose the wrong order.", "r²SCAN's large moments on V made several metals' volumes over 5% too large in our tests."], "caution": "Some of these results are doubtful; see the notes after them.", "values": {"sites": {"Ti": {"Vzz_1e21_V_per_m2": -2.48, "asymmetry": 0.11, "isotope": "49Ti", "quadrupole_coupling_size_MHz": 14.8, "highest_NQR_line_MHz": 3.17}, "V1": {"Vzz_1e21_V_per_m2": 0.49, "asymmetry": 0.08, "Vzz_axis": "at 87° to its shortest bond (to V)", "isotope": "51V", "quadrupole_coupling_size_MHz": 0.612, "highest_NQR_line_MHz": 0.131}, "V2": {"Vzz_1e21_V_per_m2": 1.01, "asymmetry": 0.74, "Vzz_axis": "at 45° to its shortest bond (to V)", "isotope": "51V", "quadrupole_coupling_size_MHz": 1.27, "highest_NQR_line_MHz": 0.256}, "V3": {"Vzz_1e21_V_per_m2": 0.42, "asymmetry": 0.13, "Vzz_axis": "at 88° to its shortest bond (to Mo)", "isotope": "51V", "quadrupole_coupling_size_MHz": 0.528, "highest_NQR_line_MHz": 0.113}, "V4": {"Vzz_1e21_V_per_m2": 1.15, "asymmetry": 0.05, "Vzz_axis": "towards a neighbouring V", "isotope": "51V", "quadrupole_coupling_size_MHz": 1.45, "highest_NQR_line_MHz": 0.311}, "Mo": {"Vzz_1e21_V_per_m2": -2.02, "asymmetry": 0.68, "isotope": "95Mo", "quadrupole_coupling_size_MHz": 1.07, "highest_NQR_line_MHz": 0.299}}}, "structure": {"cell": {"a": 5.407, "b": 4.328, "c": 7.957, "beta": 109.5}, "sites": [["Ti", "2e", 0.1267, 0.25, 0.2546], ["V", "2e", 0.1165, 0.25, 0.918], ["V", "2e", 0.1345, 0.25, 0.5915], ["V", "2e", 0.6289, 0.25, 0.5743], ["V", "2e", 0.6186, 0.25, 0.917], ["Mo", "2e", 0.6237, 0.25, 0.2472]], "relaxed_in": "r²SCAN", "starting_structure": "a calculated one from the Alexandria database"}, "ground_state": {"method": "r²SCAN", "program": "dft", "energy_above_hull_meV_per_atom": 14, "magnetic_order": "antiferromagnetic"}, "notes_on_the_results": {"notes": ["At V3, a coarser mesh of k-points changes the gradient by 5%.", "By Löwdin's projections, V1's d orbitals hold 3.92 electrons, and dxy + dx²−y² − (dxz + dyz)/2 − dz² is +0.07, with z along the axis of Vzz; V2's d orbitals hold 3.93 electrons, and dxy + dx²−y² − (dxz + dyz)/2 − dz² is +0.05, with z along the axis of Vzz; V4's d orbitals hold 3.93 electrons, and dxy + dx²−y² − (dxz + dyz)/2 − dz² is +0.10, with z along the axis of Vzz. These counts move charge from anions to cations, so they compare only between sites with like neighbours, and to about 0.03 electron. A positive imbalance makes Vzz more positive, but uneven p orbitals, which aren't counted, often outweigh it.", "At Ti and Mo, a coarser mesh of k-points may change the gradient by up to a quarter, or by 0.04 × 10²¹ V/m² where it is small."]}, "run_times": {"this_property": ["r²SCAN single point with electric field gradients, 2 runs (12 atoms, spin-polarised): 2.7 min (490 k-points) and 3.6 min (1,056 k-points) on 16 vCPUs.", "r²SCAN single point (12 atoms, 490 k-points, spin-polarised): 2.0 min on 16 vCPUs (AMD EPYC).", "Together these used 2.2 vCPU-hours."]}}